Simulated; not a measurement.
{"formula": "V2O5", "space_group": "Pmmn", "property": "dielectric response", "method": {"name": "r²SCAN perturbation theory for the field, and r²SCAN+rVV10 finite displacements for the vibrations, at 0 K", "program": "dft", "known_error": "In our tests against measurements, in r²SCAN, electronic permittivities over 5, in transition metals' compounds, were typically 16% too high (12 crystals), and static ones under 20 in those compounds were 13% off (10, mostly measured at room temperature)."}, "notes": ["The indices and the reflectance, at normal incidence, hold well below the gap and above the vibrations, and the polarisability is by Clausius and Mossotti's relation. A single permittivity is a mean over directions, and the single index and the reflectance follow from the mean electronic permittivity. The principal indices are listed lowest first, and the birefringence is their spread.", "Tensors have x along a and y in the plane of a and b, and a Born tensor is that of the atom at its site's listed position, with a row for each direction of the field. An element's sites are numbered in the structure's order.", "The listed frequencies are harmonic, at Γ and transverse, with each degenerate set given once. Stability away from Γ wasn't calculated.", "The remaining notes are on the crystal's structure and ground state.", "A real form can lie above another if it is made at high pressure or temperature. DFT can also misrank two forms, as r²SCAN puts rutile above anatase, and hcp Co above bcc.", "In our tests on thirteen oxides of pentavalent V, the gap in r²SCAN was from 13% narrower than the measured one to 30% wider, and more often wider."], "caution": "The crystal's structure or ground state is in some doubt; see the notes after the results.", "structure": {"origin_choice": 2, "cell": {"a": 3.535, "b": 11.563, "c": 4.222}, "sites": [["V", "4e", 0.25, 0.1018, 0.1119], ["O", "2a", 0.25, 0.25, 0.0065], ["O", "4e", 0.25, 0.1032, 0.4853], ["O", "4e", 0.25, 0.5687, 0.9962]], "relaxed_in": "r²SCAN+rVV10", "starting_structure": "a measured one from the Crystallography Open Database"}, "values": {"static_permittivity": 18.1, "electronic_permittivity": 5.26, "ionic_permittivity": 12.9, "refractive_index": 2.29, "principal_refractive_indices": [1.973, 2.396, 2.481], "birefringence": 0.508, "reflectance_below_the_gap": 0.154, "electronic_polarisability_Å3_per_formula_unit": 12.1, "static_permittivity_tensor": [[22.8, 0, 0], [0, 26.5, 0], [0, 0, 5.13]], "electronic_permittivity_tensor": [[5.74, 0, 0], [0, 6.16, 0], [0, 0, 3.89]], "born_charges_e": [{"site": "V", "mean": 5.59, "tensor": [[6.35, 0, 0], [0, 6.75, -0.55], [0, -0.12, 3.66]]}, {"site": "O1", "mean": -2.95, "tensor": [[-0.99, 0, 0], [0, -7.09, 0], [0, 0, -0.76]]}, {"site": "O2", "mean": -1.22, "tensor": [[-0.61, 0, 0], [0, -0.62, 0.24], [0, 0.09, -2.43]]}, {"site": "O3", "mean": -2.89, "tensor": [[-5.25, 0, 0], [0, -2.59, 0.66], [0, 0.28, -0.85]]}], "infrared_active_frequencies_cm-1": [84, 162, 214, 283, 295, 308, 337, 366, 432, 481, 499, 636, 796, 1016, 1019], "permittivity_that_each_adds": [0.61, 0.02, 1.04, 0.04, 1.41, 0.01, 4.28, 0.0, 1.22, 0.15, 3.23, 0.01, 0.63, 0.0, 0.22], "other_optical_frequencies_cm-1": [64, 115, 153, 153, 155, 206, 210, 227, 287, 298, 299, 320, 327, 364, 411, 479, 494, 503, 543, 703, 703, 975, 1035, 1036], "highest_polar_longitudinal_frequency_cm-1": 1104}, "measured": ["The measured highest Raman-active phonon that isn't an LO mode is 994 cm⁻¹, by Raman spectroscopy, on a powder (Ruan et al., Nature Communications, 2022).", "A measured frequency includes anharmonicity, which a harmonic one leaves out, and a mode that the measurement doesn't see can lie higher.", "Measured: electronic permittivity 4.", "Measured: highest zone-centre phonon 992 cm⁻¹ (Raman spectroscopy).", "Measured: refractive index 2.42.", "Measured: static permittivity 14.", "Measured: static permittivity 13.84."], "ground_state": {"method": "r²SCAN+rVV10", "program": "dft", "energy_above_hull_meV_per_atom": 13, "magnetic_order": "none"}, "notes_on_the_results": {"notes": ["Of the 12.9 that the ions add to the mean permittivity, 4.28 comes from the vibration at 337 cm⁻¹ (kinetic energy 64% O and 36% V), 3.23 from that at 499 cm⁻¹ (86% O and 14% V) and 1.41 from that at 295 cm⁻¹ (72% O and 28% V). The lowest vibration that adds 0.1 or more is at 84 cm⁻¹ (55% V and 45% O), and adds 0.61. The polar vibrations' mean frequency, weighted by what each adds and taken over inverse squares, is 263 cm⁻¹.", "The lowest optical vibration's kinetic energy is 62% V and 38% O, and the highest one's 76% O and 24% V.", "The structure's symmetry forbids piezoelectricity.", "The remaining notes are on the crystal's structure and ground state.", "The crystal's relaxation began in space group Pmn2_1 with 14 atoms in the primitive cell, and ended within 0.03 Å of the higher symmetry of space group Pmmn.", "The crystal lies 13 meV per atom above another structure of this formula, one from our own calculations in space group P4/n."]}, "run_times": {"this_property": ["r²SCAN+rVV10 finite-difference Γ-point phonons with their ground state (14 atoms, 100 k-points): 3.9 min on 16 vCPUs (AMD EPYC).", "r²SCAN DFPT permittivity and Born charges with their ground state (14 atoms, 100 k-points, 400-point k-mesh for the field's response in a reduced basis): 2.4 min on 16 vCPUs (Intel Xeon).", "Together these used 1.7 vCPU-hours."]}}